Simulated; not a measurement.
{"material": "WSiGeN₄ (N–Ge–N–W–N–Si–N from the bottom) on WSi₂N₄, antiparallel", "series": ["One layer on WSi₂N₄, antiparallel, on a common lattice: the upper layer changes", "WSiGeN₄ (N–Ge–N–W–N–Si–N from the bottom) on one layer, antiparallel, on a common lattice: the lower layer changes"], "method": "Plane-wave PAW DFT in VASP, with static nuclei and a dipole correction, for a free-standing stack. It's relaxed in r²SCAN+rVV10 at 550 eV and 15×15 k-points, and again in each of rev-vdW-DF2, optB86b-vdW and LDA, on that method's own lattice. The layers are strained to one lattice, at which their tensions cancel, so there is no moiré. HSE06-D3(BJ) gives single points on the r²SCAN+rVV10 structures, at 450 eV and 6×6 k-points. Levels are generalised Kohn–Sham ones, on the mesh and the lines of symmetry, or for HSE06 on its mesh and at the main method's edges and valleys. Spin–orbit coupling is left out unless it's named, and starts with spin were tried in r²SCAN+rVV10. Each layer's type of structure is assumed, and it may never have been made in that form. The whole upper layer is shifted along the cell's long diagonal, and at each shift only its mean place in the plane is held. Each stacking keeps its symmetry, which in the hollows is threefold. Barriers and stresses are read from a Fourier series through those energies and slopes. Real bilayers switch by moving their walls, so the barrier gives no coercive field. The FFT grids are set by hand, so that compared runs share them, and VASP warns wherever one is under its accurate size.", "definitions": "In the eclipsed stacking the facing anions lie over each other, and the hollow ones are a third and two thirds of the cell's long diagonal from it. A stacking's letters are its planes' sites from the bottom, with capitals for the anions and a space between layers. Two layers are parallel if the sites run the same way from the first plane of each to its second. The binding energy is against the layers alone on the same lattice, per area of one interface, and a spacing is between the facing planes of atoms. The potential's step is the electrostatic potential in the vacuum above less that below, and so is positive where the dipole points up. An electron's vacuum level is that much higher below than above. The polarisation is the dipole per area, which is ε₀ times the step. The moved electrons are those that cross the middle of a gap as the layers are put together.", "known_errors": ["Against measurements, r²SCAN+rVV10's mean absolute error, as a share of their mean, is 16% for the steps of BN's and four dichalcogenides' parallel stacks of 2 to 6 layers (chiefly Wang et al., arXiv:2108.07659, and Cao et al., arXiv:2407.20303; 14 values, mostly too low; 18% in changes between like cases, with 13 of 16 the right way; mark met); 2.8% for a BN bilayer's steps up to 1.7 GPa (arXiv:2609.30491; 5 values, mostly too high; 13% in changes between like cases, with 10 of 10 the right way; mark met); 6% for the splittings at K between the layers of WSe₂ (2 values; 36% in changes between like cases, with 1 of 1 the right way; mark met); 7% for bilayers' shear modes (10 values, mostly too low; 29% in changes between like cases, with 4 of 4 the right way; mark met); 6% for their breathing modes (7 values, mostly too low; 48% in changes between like cases, with 5 of 5 the right way; mark met); 51% for a shear wall's width in WS₂ (Weston et al., arXiv:1911.12664, who don't define it; 1 value, too high; mark missed); 0.3% for hexagonal layers' lattice constants, against their bulk crystals' (11 values, mostly too high; 2.2% in changes between like cases, with 53 of 53 the right way; mark met); 1.6% for the distances between layers' middles, against their bulk crystals' (13 values, mostly too high; 3.4% in changes between like cases, with 67 of 67 the right way; mark met). The marks are our own, and were set beforehand.", "Barriers and binding energies weren't checked against measurements. In an early sample of these bilayers, the bridge's energy differs from the RPA's by 6% (40 cases, and 30% at worst) in r²SCAN+rVV10, and by 77% (40 cases, mostly above, and 124% at worst) in HSE06-D3(BJ). Neither the RPA nor HSE06-D3(BJ) has its own spacings, on which that energy depends steeply.", "The LDA has no long-range dispersion. Its binding energies in an early sample of bilayers differ from r²SCAN+rVV10's by 34% (144 cases, mostly below, and 50% at worst).", "In an early sample, Quantum ESPRESSO differs from VASP by 7% (47 cases, mostly below, and at worst −9.9 against +1.9 mV) in the step, and 11% (56 cases, mostly below, and 18% at worst) in the bridge's energy. Each such percentage is the sum of the differences' sizes over the sum of the values'. A later case can differ by more than the sample's worst.", "A Janus layer's own step differs between the codes through Quantum ESPRESSO's potentials, which were made for PBE. In one MoSSe layer its step is 11% under VASP's with PseudoDojo's and 5% over with SG15's, while harder potentials move VASP's by under 2%.", "Band edges and gaps weren't checked against measurements. These methods' gaps, HSE06's included, are usually under a free layer's quasiparticle gap."], "layers_from_the_bottom": [{"layer": "WSi₂N₄", "structure": "of MoSi₂N₄'s type", "r²SCAN+rVV10": {"own_lattice_constant_A": 2.895, "strain_percent": 0.82, "size_of_its_own_step_V": 0.0}}, {"layer": "WSiGeN₄ (N–Ge–N–W–N–Si–N from the bottom)", "structure": "of MoSi₂N₄'s type", "r²SCAN+rVV10": {"own_lattice_constant_A": 2.945, "strain_percent": -0.88, "size_of_its_own_step_V": 0.553}}], "symmetry": "The two hollow stackings aren't related by symmetry, so they can differ in energy, and their dipoles needn't be opposite.", "lattice_constant_A": {"r²SCAN+rVV10": 2.919, "rev-vdW-DF2": 2.933, "optB86b-vdW": 2.932, "LDA": 2.908}, "binding_energy_in_the_lower_hollow_meV_per_A2": {"r²SCAN+rVV10": 30.0, "LDA": 12.68}, "stackings": {"first hollow": {"sites": "AbBcBbA BaAcAaB", "spacing_A": {"r²SCAN+rVV10": 2.84, "rev-vdW-DF2": 2.858, "optB86b-vdW": 2.845, "LDA": 2.801}, "potential's_step_mV": {"r²SCAN+rVV10": 616.1, "rev-vdW-DF2": 612.5, "optB86b-vdW": 608.7, "LDA": 617.6, "HSE06-D3(BJ)": 630.5}, "upward_force_left_on_the_upper_layer_eV_per_A_per_cell": {"HSE06-D3(BJ)": -0.082}, "electrons_moved_up_1e12_per_cm2": {"r²SCAN+rVV10": [-1.47]}, "shear_mode_of_rigid_layers_per_cm": {"r²SCAN+rVV10": 20.4, "rev-vdW-DF2": 19.1, "optB86b-vdW": 19.4, "LDA": 20.5}, "breathing_mode_of_rigid_layers_per_cm": {"r²SCAN+rVV10": 29.7, "rev-vdW-DF2": 27.6, "optB86b-vdW": 28.1, "LDA": 26.4}, "gap_eV": {"r²SCAN+rVV10": 1.404, "rev-vdW-DF2": 1.24, "rev-vdW-DF2 with spin–orbit coupling": 1.214, "optB86b-vdW": 1.25, "LDA": 1.214, "HSE06": 1.847}, "valence_and_conduction_edges_against_the_vacuum_above_eV": {"r²SCAN+rVV10": [-4.506, -3.102], "rev-vdW-DF2": [-4.649, -3.409], "rev-vdW-DF2 with spin–orbit coupling": [-4.665, -3.452], "optB86b-vdW": [-4.614, -3.363], "LDA": [-4.623, -3.409], "HSE06": [-4.824, -2.976]}, "their_places": {"r²SCAN+rVV10": ["Γ, with 98% and 2% on the layers from the bottom", "K, with 0% and 100% on the layers from the bottom"], "rev-vdW-DF2 with spin–orbit coupling": ["Γ, with 98% and 2% on the layers from the bottom", "K, with 0% and 100% on the layers from the bottom"], "HSE06": ["Γ, with 98% and 2% on the layers from the bottom", "K, with 0% and 100% on the layers from the bottom"]}}, "second hollow": {"sites": "AbBcBbA CbBaBbC", "energy_over_the_first_hollow_meV_per_cell": {"r²SCAN+rVV10": 39.63, "rev-vdW-DF2": 35.41, "optB86b-vdW": 35.71, "LDA": 39.69, "HSE06-D3(BJ)": 56.43}, "spacing_A": {"r²SCAN+rVV10": 3.031, "rev-vdW-DF2": 3.057, "optB86b-vdW": 3.043, "LDA": 3.099}, "potential's_step_mV": {"r²SCAN+rVV10": 531.8, "rev-vdW-DF2": 526.1, "optB86b-vdW": 520.2, "LDA": 516.2, "HSE06-D3(BJ)": 546.7}, "upward_force_left_on_the_upper_layer_eV_per_A_per_cell": {"HSE06-D3(BJ)": -0.058}, "electrons_moved_up_1e12_per_cm2": {"r²SCAN+rVV10": [0.56]}, "shear_mode_of_rigid_layers_per_cm": {"r²SCAN+rVV10": 9.3, "rev-vdW-DF2": 8.3, "optB86b-vdW": 8.6, "LDA": 6.4}, "breathing_mode_of_rigid_layers_per_cm": {"r²SCAN+rVV10": 26.2, "rev-vdW-DF2": 24.4, "optB86b-vdW": 24.9, "LDA": 19.6}, "gap_eV": {"r²SCAN+rVV10": 1.493, "rev-vdW-DF2": 1.332, "rev-vdW-DF2 with spin–orbit coupling": 1.305, "optB86b-vdW": 1.345, "LDA": 1.325, "HSE06": 1.935}, "valence_and_conduction_edges_against_the_vacuum_above_eV": {"r²SCAN+rVV10": [-4.595, -3.102], "rev-vdW-DF2": [-4.741, -3.408], "rev-vdW-DF2 with spin–orbit coupling": [-4.757, -3.452], "optB86b-vdW": [-4.708, -3.363], "LDA": [-4.733, -3.409], "HSE06": [-4.911, -2.976]}, "their_places": {"r²SCAN+rVV10": ["Γ, with 98% and 2% on the layers from the bottom", "K, with 0% and 100% on the layers from the bottom"], "rev-vdW-DF2 with spin–orbit coupling": ["Γ, with 98% and 2% on the layers from the bottom", "K, with 0% and 100% on the layers from the bottom"], "HSE06": ["Γ, with 99% and 1% on the layers from the bottom", "K, with 0% and 100% on the layers from the bottom"]}}, "bridge": {"sites": "midway between the hollows", "energy_over_the_first_hollow_meV_per_cell": {"r²SCAN+rVV10": 34.26, "LDA": 32.64, "HSE06-D3(BJ)": 48.15}, "spacing_A": {"r²SCAN+rVV10": 3.017, "LDA": 3.047}, "potential's_step_mV": {"r²SCAN+rVV10": 558.5, "LDA": 543.1, "HSE06-D3(BJ)": 572.3}, "upward_force_left_on_the_upper_layer_eV_per_A_per_cell": {"HSE06-D3(BJ)": -0.066}}, "eclipsed": {"sites": "AbBcBbA AcCbCcA", "energy_over_the_first_hollow_meV_per_cell": {"r²SCAN+rVV10": 85.86, "rev-vdW-DF2": 72.71, "optB86b-vdW": 75.47, "LDA": 63.74, "HSE06-D3(BJ)": 120.29}, "spacing_A": {"r²SCAN+rVV10": 3.44, "rev-vdW-DF2": 3.427, "optB86b-vdW": 3.408, "LDA": 3.554}, "potential's_step_mV": {"r²SCAN+rVV10": 545.5, "rev-vdW-DF2": 534.9, "optB86b-vdW": 529.9, "LDA": 527.6, "HSE06-D3(BJ)": 557.9}, "upward_force_left_on_the_upper_layer_eV_per_A_per_cell": {"HSE06-D3(BJ)": -0.069}}}, "sliding_between_the_hollows": {"change_in_the_step_from_the_first_to_the_second_mV": {"r²SCAN+rVV10": -84.4, "rev-vdW-DF2": -86.4, "optB86b-vdW": -88.5, "LDA": -101.4, "HSE06-D3(BJ)": -83.7}, "half_the_change_in_polarisation_pC_per_m": {"r²SCAN+rVV10": 0.373, "rev-vdW-DF2": 0.383, "optB86b-vdW": 0.392, "LDA": 0.449, "HSE06-D3(BJ)": 0.371}, "methods_agree_on_that_change's_sign": "yes", "methods_agree_on_the_lower_hollow": "yes", "barrier_from_the_lower_hollow_meV_per_cell": {"r²SCAN+rVV10": 40.94, "LDA": 40.03}, "barrier_from_the_lower_hollow_meV_per_A2": {"r²SCAN+rVV10": 5.548, "LDA": 5.467}, "barrier_from_the_higher_hollow_meV_per_cell": {"r²SCAN+rVV10": 1.3, "LDA": 0.34}, "largest_shear_stress_out_of_the_lower_hollow_MPa": {"r²SCAN+rVV10": 1185.0, "rev-vdW-DF2": 1021.0, "optB86b-vdW": 1045.0, "LDA": 1148.0}}, "r²SCAN+rVV10_along_the_long_diagonal": {"shift_from_the_eclipsed_stacking_A": [0.0, 0.843, 1.685, 2.106, 2.528, 2.949, 3.37, 4.213], "energy_meV_per_cell": [85.86, 55.6, 0.0, 14.62, 34.26, 40.89, 39.63, 63.47], "spacing_A": [3.44, 3.173, 2.84, 2.916, 3.017, 3.041, 3.031, 3.214], "potential's_step_mV": [545.5, 556.7, 616.1, 592.2, 558.5, 538.7, 531.8, 541.7]}, "r²SCAN+rVV10_structure_in_the_first_hollow": {"cell_A": [[2.5278, -1.4594, 0.0], [2.5278, 1.4594, 0.0], [0.0, 0.0, 32.0]], "fractional_positions": {"N": "0.0000 0.0000 0.2350; 0.3333 0.3333 0.3043; 0.3333 0.3333 0.3823; 0.0000 0.0000 0.4515; 0.3333 0.3333 0.5402; 0.0000 0.0000 0.6179; 0.0000 0.0000 0.6957; 0.3333 0.3333 0.7650", "Si": "0.3333 0.3333 0.2500; 0.3333 0.3333 0.4365; 0.0000 0.0000 0.7500", "W": "0.6667 0.6667 0.3433; 0.6667 0.6667 0.6567", "Ge": "0.0000 0.0000 0.5601"}}, "run_times": ["r²SCAN+rVV10 relaxation in VASP, 15 runs (7 to 14 atoms): 112 to 1,570 s each on 16 vCPUs (AMD EPYC).", "r²SCAN+rVV10 relaxation in VASP, 6 runs (14 atoms): 835 to 1,827 s each on 32 vCPUs (AMD EPYC).", "r²SCAN+rVV10 single point and bands in VASP, 2 runs (14 atoms): 326 to 439 s each on 32 vCPUs (AMD EPYC).", "r²SCAN+rVV10 single points in VASP, 2 runs (14 atoms): 1,580 to 1,877 s each on 16 vCPUs (AMD EPYC).", "rev-vdW-DF2 relaxation in VASP, 6 runs (7 atoms): 92 to 386 s each on 8 vCPUs (AMD EPYC).", "rev-vdW-DF2 relaxation in VASP, 12 runs (7 to 14 atoms): 170 to 757 s each on 16 vCPUs (AMD EPYC, Intel Xeon).", "rev-vdW-DF2 single point and bands in VASP, 2 runs (14 atoms): 183 to 229 s each on 32 vCPUs (AMD EPYC).", "rev-vdW-DF2 single point and bands with spin–orbit coupling in VASP, 2 runs (14 atoms): 987 to 1,073 s each on 32 vCPUs (AMD EPYC).", "rev-vdW-DF2 single points in VASP, 2 runs (14 atoms): 602 to 638 s each on 16 vCPUs (AMD EPYC).", "optB86b-vdW relaxation in VASP, 6 runs (7 atoms): 65 to 427 s each on 8 vCPUs (AMD EPYC).", "optB86b-vdW relaxation in VASP, 12 runs (7 to 14 atoms): 243 to 844 s each on 16 vCPUs (AMD EPYC, Intel Xeon).", "optB86b-vdW single point and bands in VASP, 2 runs (14 atoms): 153 to 174 s each on 32 vCPUs (Intel Xeon).", "optB86b-vdW single points in VASP, 2 runs (14 atoms): 716 to 756 s each on 16 vCPUs (AMD EPYC).", "LDA relaxation in VASP, 6 runs (7 atoms): 65 to 341 s each on 8 vCPUs (AMD EPYC).", "LDA relaxation in VASP, 12 runs (7 to 14 atoms): 121 to 1,725 s each on 16 vCPUs (AMD EPYC, Intel Xeon).", "LDA single point and bands in VASP, 2 runs (14 atoms): 120 to 145 s each on 32 vCPUs (AMD EPYC).", "LDA single points in VASP, 2 runs (14 atoms): 635 to 693 s each on 16 vCPUs (AMD EPYC).", "HSE06-D3(BJ) single point in VASP, 4 runs (14 atoms): 914 to 2,205 s each on 32 vCPUs (AMD EPYC).", "r²SCAN+rVV10 single points with spin in VASP, 2 runs (14 atoms): 1,041 to 1,278 s each on 16 vCPUs (AMD EPYC).", "r²SCAN+rVV10 single points of the layers, together and alone, in VASP, 2 runs (14 atoms): 486 to 512 s each on 16 vCPUs (Intel Xeon)."]}